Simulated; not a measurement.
{"material": "amorphous B₇₈H₁₂Si₁₀ at 2.146 g/cm³", "nominal_atomic_percent": {"B": 78.0, "H": 12.0, "Si": 10.0}, "how_its_cells_were_made": "Learned potentials (NEPs) cooled 6 melts of about 109 atoms (starting temperature 2100 to 2300 K) at 4.7 to 21 K/ps, at the stated density. Of several coolings of each, the amorphous one of lowest energy was annealed by the learned potential PET-MAD. The amorphous ones were 6 from NEP89. VASP, in r²SCAN+rVV10 without spin, then relaxed each glass's atoms at 0 K. Springs hindered gas molecules from forming while it was hot. The density is an input. So fast a quench leaves far more dangling bonds than a real film has, and the composition may really crystallise or unmix.", "cell": "Number 3 of 6. One cell's values scatter about the glass's.", "atoms_in_the_cell": {"B": 85, "H": 13, "Si": 11}, "structure": {"method": "A learned potential's quench, last relaxed in r²SCAN+rVV10 by our DFT code.", "cubic_cell_side_angstrom": 9.865, "positions_angstrom": {"B": [[1.37, 5.64, 6.39], [5.78, 2.73, 9.55], [8.06, 4.46, 5.73], [9.59, 6.98, 2.22], [8.72, 9.41, 9.08], [6.14, 9.06, 7.95], [8.35, 7.45, 9.11], [4.24, 6.6, 6.84], [1.71, 4.08, 0.04], [8.0, 5.27, 4.19], [0.22, 8.72, 2.27], [9.5, 7.98, 4.96], [8.71, 5.49, 6.96], [6.93, 9.41, 6.1], [4.38, 2.29, 2.02], [2.42, 0.82, 6.4], [9.47, 9.78, 7.35], [3.85, 1.07, 7.39], [1.4, 7.45, 2.22], [6.22, 4.96, 2.09], [0.89, 6.58, 4.88], [7.07, 0.33, 8.99], [6.51, 5.23, 5.23], [2.0, 2.98, 8.42], [1.39, 8.31, 4.92], [8.2, 7.03, 7.44], [3.3, 4.01, 9.2], [1.46, 6.49, 8.06], [3.65, 0.56, 9.08], [5.74, 3.51, 3.21], [8.36, 1.04, 8.04], [7.22, 1.44, 1.93], [8.28, 3.0, 1.98], [5.81, 1.71, 3.17], [1.73, 8.81, 3.24], [9.31, 5.71, 5.4], [5.09, 9.19, 2.62], [1.27, 3.84, 7.01], [4.63, 1.51, 0.33], [1.96, 9.74, 9.11], [8.26, 0.66, 6.35], [1.87, 8.26, 7.91], [7.67, 4.48, 1.2], [7.56, 4.24, 2.93], [7.1, 8.61, 9.54], [2.13, 7.17, 3.75], [3.53, 8.12, 7.17], [4.35, 5.69, 5.37], [6.4, 1.3, 0.3], [5.89, 6.56, 6.06], [0.93, 6.04, 3.14], [6.87, 7.9, 6.76], [7.25, 2.57, 3.39], [4.51, 9.36, 7.88], [2.29, 1.33, 8.15], [3.82, 9.66, 6.22], [7.06, 8.07, 3.37], [3.0, 3.95, 7.48], [4.38, 3.31, 0.43], [3.32, 8.63, 8.95], [0.51, 3.8, 8.69], [5.95, 4.33, 0.43], [3.73, 5.35, 8.12], [8.77, 8.16, 3.35], [0.2, 9.29, 3.92], [7.9, 3.98, 7.34], [0.33, 5.2, 7.66], [4.71, 4.13, 1.89], [9.42, 8.21, 7.91], [2.54, 5.65, 9.45], [6.83, 0.84, 7.27], [6.25, 8.17, 5.05], [4.62, 7.57, 2.02], [9.23, 6.54, 3.89], [8.63, 8.5, 6.32], [5.46, 0.84, 1.75], [5.97, 6.52, 2.63], [1.26, 0.01, 7.43], [0.76, 5.43, 9.33], [2.2, 8.94, 6.24], [6.58, 6.59, 4.22], [7.39, 2.85, 0.42], [6.76, 7.37, 8.43], [6.94, 5.27, 6.92], [3.04, 5.38, 6.51]], "H": [[2.13, 1.56, 5.51], [0.85, 3.13, 6.15], [3.33, 2.14, 2.58], [5.04, 8.11, 5.0], [9.85, 0.56, 4.21], [5.77, 3.0, 8.29], [9.45, 2.74, 1.98], [1.89, 7.36, 1.1], [1.14, 4.9, 2.89], [7.98, 0.53, 2.03], [1.6, 3.63, 1.13], [3.77, 4.86, 2.29], [2.58, 9.6, 2.96]], "Si": [[5.12, 0.12, 4.53], [6.37, 8.22, 1.49], [0.36, 9.56, 0.48], [5.36, 2.24, 6.85], [5.02, 3.83, 5.05], [3.46, 7.22, 0.48], [3.99, 6.54, 3.6], [5.78, 5.61, 8.62], [8.66, 2.84, 8.73], [8.97, 6.03, 0.57], [7.94, 2.37, 5.33]]}}, "density": {"method": "It's an input.", "g_per_cm3": 2.15}, "pressure": {"method": "The static pressure at that density, in r²SCAN+rVV10 by our DFT code.", "known_error": "It was within 1.5 GPa of VASP's in 19 films. It depends on the quench, and isn't a prediction of a deposited film's stress.", "gpa": 1.2}, "thermal_conductivity": {"method": "Calculated by the harmonic theory of Allen and Feldman, in r²SCAN+rVV10 without spin, by our plane-wave PAW DFT code. That relaxed the cell's atoms again at its volume, to 0.003 eV/Å, and found its force constants by perturbation theory, at 500 eV and the k-point (¼, ¼, ¼). They were interpolated to 4×4×4 wavevectors. The long-ranged forces of the Born charges are left out in this cell, where the filled and empty levels at that k-point, which may be a defect's, lie within 0.5 eV, and the levels there are smeared by 0.05 eV. A mode's diffusivity sums its couplings to the others by the heat flux, and we gave that sum's delta function a Gaussian's standard deviation of 2 meV, which is four spacings of the lower half of the modes. The modes have Bose–Einstein statistics, and the structure is frozen at every temperature. Anharmonicity, the long free paths of sound waves, any electrons' heat and a film's interfaces are left out.", "known_error": "It failed its check, and can read far too low. For 17 films of silicon nitride, silicon and carbon at room temperature, it gave a median 0.7 of the measured value, and 0.4 to 1.0 for eight in ten. It told them apart no better than one constant does. Hydrogenated silicon came out at a third of the measured value, and a bulk diamond-like carbon at under a tenth. Three carbon films read 0.8 to 1.5 at room temperature, and 0.4 to 0.9 at 100 K.", "cautions": ["Some of these results are doubtful; see the notes after them."], "at_300_k_w_per_m_k": 0.94, "along_x_y_and_z_at_300_k_w_per_m_k": [0.853, 0.971, 0.997], "by_temperature_w_per_m_k": {"100 K": 0.368, "150 K": 0.575, "200 K": 0.734, "250 K": 0.852, "300 K": 0.94, "400 K": 1.06, "500 K": 1.12, "600 K": 1.17}, "notes_on_the_results": {"cautions": ["In this cell, halving or doubling the Gaussian changes the value at 100 K by 20%."]}}, "run_times": ["r²SCAN+rVV10 relaxation, perturbation theory and Allen–Feldman sums in our DFT code (109 atoms): 329 s on 16 vCPUs (AMD EPYC)."]}